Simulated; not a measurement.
{"formula": "NH4NaMnP2O7·3H2O", "space_group": "Cc", "property": "surface energy and band edges", "of": {"face": "(2 0 -1)", "terminations": ["H (out of NH), with NaO (out of NaPO) at 0.19 Å, HO2 (out of HO3) at 0.43 Å, HO at 0.82 Å, HO at 1.00 Å, HP at 1.24 Å, H2MnO at 1.46 Å, half a plane of O at 1.64 Å and HO at 1.89 Å beneath it as cut", "half a plane of O, with 2 H at 0.98 Å, O (out of HO3) at 1.23 Å, P (out of NaPO) at 1.41 Å, N (out of NH) at 1.59 Å, HO at 1.80 Å, 2 O at 2.07 Å, H2MnO at 2.23 Å, HP at 2.46 Å, HO at 2.69 Å, HO at 2.87 Å, 2 H at 3.06 Å and HO3 at 3.28 Å beneath it as cut"]}, "method": {"name": "r²SCAN+U (U = 1.7 eV on Mn) on a slab", "program": "dft"}, "notes": ["The cut isn't flat, but goes round some atoms.", "The slab's two sides differ, so its energy and stress are their means, and any pair of numbers is in the order of the terminations.", "With a U, the d or f electrons at a face may have several states, and no other was sought.", "The slab is bare and stoichiometric. A learned potential (PET-OMat) chose its cut.", "The remaining notes are on the crystal's structure and ground state.", "In our tests on oxides of divalent Mn or Ni, the gap in r²SCAN with a U was mostly too narrow, by up to 1.8 eV.", "r²SCAN+U can choose the wrong magnetic order, or give one to a crystal that really has none."], "caution": "Some of these results are doubtful; see the notes after them.", "structure": {"cell": {"a": 10.067, "b": 16.268, "c": 5.575, "beta": 103.93}, "sites": [["Na", "4a", 0.0053, 0.0606, 0.0015], ["Mn", "4a", 0.0378, 0.2569, 0.7725], ["P", "4a", 0.3312, 0.3727, 0.9028], ["P", "4a", 0.3508, 0.2123, 0.6939], ["O", "4a", 0.1506, 0.1811, 0.0989], ["O", "4a", 0.1553, 0.0375, 0.7353], ["O", "4a", 0.1764, 0.3605, 0.8579], ["O", "4a", 0.1958, 0.2023, 0.5991], ["O", "4a", 0.3646, 0.4559, 0.8134], ["O", "4a", 0.3819, 0.3096, 0.7132], ["O", "4a", 0.405, 0.038, 0.2492], ["O", "4a", 0.403, 0.177, 0.9538], ["O", "4a", 0.4085, 0.3488, 0.1619], ["O", "4a", 0.4285, 0.1806, 0.5111], ["N", "4a", 0.1418, 0.4356, 0.3189], ["H", "4a", 0.0552, 0.4724, 0.2898], ["H", "4a", 0.1476, 0.4018, 0.4763], ["H", "4a", 0.1355, 0.3971, 0.1696], ["H", "4a", 0.1581, 0.0915, 0.6617], ["H", "4a", 0.1591, 0.1949, 0.2738], ["H", "4a", 0.2441, 0.1757, 0.08], ["H", "4a", 0.2279, 0.4728, 0.3381], ["H", "4a", 0.2429, 0.0119, 0.7349], ["H", "4a", 0.3958, 0.0691, 0.0966], ["H", "4a", 0.4133, 0.0831, 0.3698]], "relaxed_in": "r²SCAN+U (U = 1.7 eV on Mn)", "starting_structure": "a measured one from the Crystallography Open Database", "slab": {"atoms": 250, "thickness_A": 20.8, "surface_cell": {"a": 10.44, "b": 10.44, "gamma": 102.3}}}, "values": {"mean_surface_energy_J_per_m2": null, "ionisation_energy_eV": null, "electron_affinity_eV": null}, "ground_state": {"method": "r²SCAN+U", "program": "dft", "energy_above_hull_meV_per_atom": 0, "magnetic_order": "antiferromagnetic"}, "notes_on_the_results": {"notes": ["As cut, the slab has an electric field inside, from a polar cut or from charge that passes between its sides, and it wasn't relaxed. Another termination of this face needn't have one. Such a field tilts a slab's levels, and makes its energy depend on its thickness. So its figures are unreliable, and none is given as a value.", "The cut breaks 5.6 Na–O (2.30 to 2.85 Å) and 3.8 Mn–O (2.17 to 2.23 Å) bonds per nm², besides 7.5 H···O (1.76 to 1.97 Å) hydrogen bonds, for the two new faces together."], "on_the_method": {"known_error": "None applies, since it gives no value."}}, "run_times": {"this_property": ["The learned potential PET-OMat, first guess at the structure, which DFT may not use (50 atoms): 18 s on 4 vCPUs (Intel Xeon).", "The learned potential PET-OMat, screening and relaxations of candidate slabs, 10 runs: from 7 s (at most 96 atoms) to 39 min (at most 200 atoms, 13 faces) on 16 vCPUs, summing to 87 min.", "r²SCAN+U relaxation in a fixed cell, 2 runs (6 k-points, spin-polarised, cell with vacuum, 10 steps): 89 s (100 atoms) and 2.9 min (150 atoms) on 16 vCPUs (AMD EPYC).", "r²SCAN+U single point, 20 runs (spin-polarised): from 16 s (50 atoms, 24 k-points) to 14 min (150 atoms, 36 k-points, cell with vacuum) on 16 vCPUs, summing to 75 min.", "r²SCAN+U single point, 3 runs (250 atoms, spin-polarised, cell with vacuum): from 17 min to 25 min (both of those: 36 k-points) on 32 vCPUs, summing to 62 min.", "r²SCAN+U single point with band energies, 3 runs (spin-polarised): from 17 s (50 atoms, 16 k-points, bands at 1 k-point) to 3.5 min (150 atoms, 8 k-points, bands at 22 k-points, cell with vacuum) on 16 vCPUs (AMD EPYC), summing to 4.2 min.", "HSE06 single point, 2 runs (spin-polarised): 57 s (50 atoms, 16 k-points) and 3.5 min (100 atoms, 6 k-points, cell with vacuum) on 16 vCPUs (AMD EPYC).", "Together these used 80 vCPU-hours.", "These runs were for 7 cuts of its faces together."]}}